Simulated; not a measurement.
{"formula": "Ag2CdSnS4", "space_group": "Pm", "property": "optical response and colour of a metal", "method": {"name": "r²SCAN+rVV10", "program": "dft", "known_error": "In our tests on 21 metals, its reflectance near 633 nm missed the measured one by 4 percentage points in the median, but by 19 to 28 in copper, TiN and AuAl₂, and in an earlier test by 38 in VN."}, "notes": ["The spectrum is that of independent particles, without local fields or spin–orbit coupling. The free electrons' damping isn't calculated, but taken as 0.1 eV. The transitions between bands are smeared by 0.1 eV, and their lifetimes, which would smooth peaks and dips, are left out.", "A reflectance is a flat surface's at normal incidence, and the colour is that of its mirror reflection in daylight. They and ε are means over polarisations. The film is free-standing and has that mean ε, and the sunlight is AM1.5G. The sphere is far smaller than the wavelength, and a value for a range is a mean over photon energy.", "r²SCAN+rVV10 puts the filled d bands of Ag too high, so any transitions from them begin too low, in a true metal by some tenths of an eV.", "The remaining notes are on the crystal's structure and ground state.", "r²SCAN+rVV10 puts Cu's and Ag's filled d levels too high, so such a compound's gap is typically 0.6 to 1.1 eV too narrow, and can close."], "caution": "The crystal's structure or ground state is in some doubt; see the notes after the results.", "structure": {"cell": {"a": 6.756, "b": 3.995, "c": 7.219, "beta": 90.7}, "sites": [["Ag", "1a", 0, 0, 0], ["Ag", "1a", 0.491, 0, 0.6425], ["Cd", "1b", 0.031, 0.5, 0.5037], ["Sn", "1b", 0.5033, 0.5, 0.1746], ["S", "1a", 0.1285, 0, 0.6801], ["S", "1a", 0.626, 0, -0.0035], ["S", "1b", 0.1512, 0.5, 0.17], ["S", "1b", 0.6471, 0.5, 0.4773]], "relaxed_in": "r²SCAN+rVV10", "starting_structure": "a calculated one from the Materials Project"}, "values": {"unscreened_plasma_energy_of_free_electrons_eV": null, "polarisation_of_plasmon_and_onset": "none, as they are those of the mean ε", "lowest_plasmon_eV": null, "interband_onset_eV": null, "reflectance_percent": {"450 nm": 24, "550 nm": 22, "633 nm": 22, "650 nm": 22}, "permittivity_at_633_nm": {"ε1": 7.3, "ε2": 2.0}, "interband_ε2": {"0.5 eV": 2.9, "0.75 eV": 2.3, "1 eV": 2.0, "1.25 eV": 1.6, "1.5 eV": 1.5, "2 eV": 2.1, "3 eV": 3.3, "5 eV": 6.0}, "colour_CIELAB": {"L*": 54, "a*": 2, "b*": -2, "C*": 3}, "sunlight_absorbed_by_an_opaque_piece_percent": 78, "daylight_through_a_10_nm_film_percent": 72, "width_of_hyperbolic_range_eV": 0.0, "absorption_of_a_small_sphere_in_water_um2_per_um3": {"400 to 700 nm": 5.1, "700 to 1350 nm": 2.1}, "mean_interband_ε2_from_800_to_2500_nm": 2.0}, "ground_state": {"method": "r²SCAN+rVV10", "program": "dft", "energy_above_hull_meV_per_atom": 74, "magnetic_order": "none"}, "notes_on_the_results": {"notes": ["In this method it is a semimetal, whose few free carriers depend on how the Fermi level is smeared. Their plasma energy comes out about 0.2 eV (0.3 along b, 0.2 at 27° from a and 0.2 at 27° from c), which is too rough to count as a value, and the plasmon gets none either.", "The mean ε₂ of the transitions between bands is already over 1 at 0.3 eV, the lowest energy that is looked at, so no onset is given.", "At 633 nm, depending on the polarisation, the reflectance runs from 21 to 24%, a contrast of 2 points by the unrounded values.", "The absorption of a small sphere of it in water has no strong, clear peak between 0.5 and 5 eV, but rises to 32 μm² per μm³ by 5 eV. The sphere's plasmon needs ε₁ near −3.5 and a small ε₂.", "From 7.70 eV to 8 eV, the highest that is looked at, ε₁ is negative for one polarisation and positive for another. But to count as hyperbolic it has to be larger in size than ε₂ in both, and no such range is 0.05 eV wide. Within that stretch it comes nearest at 7.97 eV, where ε is −0.58 + 6.4i at 37° from a and 0.61 + 6.6i at 37° from c.", "The remaining notes are on the crystal's structure and ground state.", "Another structure of this formula, one from OQMD in space group Pc, lies 68 meV per atom below the crystal."]}, "run_times": {"this_property": ["r²SCAN+rVV10 single point with independent-particle optics (8 atoms, 320 k-points, 55 empty bands): 15 min on 16 vCPUs (AMD EPYC)."]}}